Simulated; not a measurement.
{"formula": "Co3Pt", "space_group": "P6_3/mmc", "property": "plasma frequency and Fermi velocity", "method": {"name": "r²SCAN", "program": "The DFT code and BoltzTraP2 26.3.1", "known_error": "In our tests on 28 metals, its plasma frequencies missed the measured ones by 13% in the median and were mostly too high, most of all in the magnets Fe and FeSn, at 1.7 and 2.6 times the measured."}, "notes": ["BoltzTraP2 interpolated the bands from 2760 irreducible k-points. The sums over the Fermi surface are at 300 K, without spin–orbit coupling. The plasma frequency is Drude's, unscreened. All electrons are taken to have one mean free path λ, which isn't calculated. Correlations that make electrons heavier are left out.", "These are the figures of the magnetic order that is given, and can change much with that order.", "The remaining notes are on the crystal's structure and ground state.", "r²SCAN can give a metal moments that are too large, or that the real one lacks, and can choose the wrong order."], "structure": {"cell": {"a": 5.194, "c": 4.108}, "sites": [["Co", "6h", 0.8433, 0.6866, 0.25], ["Pt", "2c", "1/3", "2/3", 0.25]], "relaxed_in": "r²SCAN", "starting_structure": "a calculated one from the Materials Project"}, "values": {"plasma_frequency_eV": 5.69, "rms_fermi_velocity_1e5_m_per_s": 5.59, "resistivity_times_mean_free_path_1e-16_ohm_m2": 11.4, "lowest_plasma_frequency_eV": 5.38, "highest_plasma_frequency_eV": 6.27, "resistivity_times_mean_free_path_along_best_axis_1e-16_ohm_m2": 9.07, "resistivity_times_mean_free_path_along_worst_axis_1e-16_ohm_m2": 13.1, "spin_polarisation_of_current_percent": 78}, "ground_state": {"method": "r²SCAN", "program": "dft", "energy_above_hull_meV_per_atom": 0, "magnetic_order": "ferromagnetic"}, "notes_on_the_results": {"notes": ["The plasma frequency is 5.38 eV in the ab plane and 6.27 along c, with a root mean square of 5.69.", "The resistivity times λ is 13.1 × 10⁻¹⁶ Ω m² in the ab plane and 9.07 along c, with a harmonic mean of 11.4.", "The mean plasma frequency is 5.37 eV for the majority spin and 1.91 eV for the minority spin, which add in squares. In these sums the two spins have 0.14 and 0.34 states per eV and atom, with root-mean-square velocities of 9.84 and 2.22 × 10⁵ m/s. With one relaxation time, the current's spin polarisation is 78%, in favour of the majority spin."]}, "run_times": {"this_property": ["r²SCAN single point with band energies, 17 runs (8 atoms, 1,200 k-points, spin-polarised): from 12 s (bands at 72 k-points) to 24 s (bands at 394 k-points) on 16 vCPUs (AMD EPYC), summing to 5.2 min.", "BoltzTraP2, band interpolation and Boltzmann transport, 5 runs (8 atoms): from 30 s (15 bands, 72 irreducible k-points) to 96 s (16 bands, 2,760 irreducible k-points) on 4 vCPUs (Intel Xeon), summing to 4.0 min.", "Together these used 98 vCPU-minutes."]}}